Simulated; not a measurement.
{"material": "amorphous Al₀.₇Si₀.₃O₁.₆₅ on Ge", "family": "amorphous insulators on silicon, germanium and other cubic channels", "design": {"channel": "Ge", "host": "Al", "guest": "Si", "share": 0.3, "nitrogen": 0}, "what": "one cell of amorphous Al₀.₇Si₀.₃O₁.₆₅", "formula": "Al32O76Si14", "method": "Quenched from the melt with the learned potential PET-MAD, which also gave the vibrations, and relaxed with its cell in r²SCAN (our DFT code). The gap with vibrations is from one snapshot, so its difference from the gap at rest is noisy. A gap is at Γ. It passes over one filled level for every 20 anions, and up to as many empty ones that are spread over fewer than ten atoms. Our DFT code is version 0.2.0, and VASP is version 6.6.1, in our patched build r10. PET-MAD gives forces in two ways, as the gradient of its energy and by a quicker direct prediction, which needn't agree with it. This cell was quenched with the gradient, and the glasses in the method's own check against measurements with the direct forces. The optical permittivity is from r²SCAN in VASP.", "check_against_measurements": {"summary": "This method failed its check, against internal photoemission from one group on 12 channels and photoemission from seven groups on silicon. Between channels, a change in the insulator's conduction edge over the channel's valence edge was 0.68 eV off (root mean square), where 0.5 was allowed and predicting no change gives 0.70. A change of insulator was 0.69 eV off for electrons, against 0.64, and 0.87 for holes, against 0.92. Without silica, both were about twice as far off as predicting no change. Against internal photoemission, the conduction edges of insulators other than silica lay 0.5 eV too low on silicon, on average, and 0.5 eV too high on germanium. Barriers for holes were 0.7 eV too high on average, and Al₂O₃'s and HfO₂'s on silicon 0.9 to 2.3 eV too high. Nine of the alloy channels weren't compared, SiGe among them. The channel's gap, which the barrier for electrons subtracts, is unchecked, as are the density, the permittivity and the bonds.", "properties": {}}, "caveats": ["By our own rule, a cell is partly crystallised if its cations' strongest Bragg peak is over half a perfect crystal's. Glassy ones have 0.15 to 0.4 of it, and some lie between.", "The hybrid's gaps of these glasses can miss those of real films by about 2 eV either way. Silica's is 9.9 eV against a measured 8.9 (Afanas'ev and Stesmans, 2000)."], "quench_ps": 14.4, "partly_crystallised": false, "density_g_cm3": 2.6, "optical_permittivity_zz": 2.389, "gap_ev": {"r2scan": 4.326, "hse06": 5.408, "dielectric_dependent_pbe0": 7.861, "dielectric_dependent_pbe0_with_vibrations": 7.407}, "cations": {"Al": {"anions_around": 4.281, "median_bond_angstrom": 1.787}, "Si": {"anions_around": 4.0, "median_bond_angstrom": 1.618}}, "largest_force_left_ev_angstrom": 0.03, "structure_from_learned_potential": {"lattice_angstrom": [[11.679, 0.0, 0.0], [0.0, 11.679, 0.0], [0.0, 0.0, 11.679]], "sites_fractional": [["Al", 0.4429, 0.8504, 0.419], ["Al", 0.5672, 0.572, 0.0056], ["O", 0.6228, 0.7825, 0.736], ["Al", 0.6525, 0.4295, 0.4754], ["O", 0.8652, 0.1516, 0.308], ["O", 0.4684, 0.1679, 0.9052], ["O", 0.7199, 0.7488, 0.3074], ["Si", 0.9851, 0.8511, 0.2401], ["Si", 0.9332, 0.8076, 0.7675], ["O", 0.7976, 0.3436, 0.8199], ["Al", 0.8583, 0.2571, 0.1969], ["O", 0.6301, 0.8404, 0.1222], ["Al", 0.674, 0.1219, 0.6257], ["O", 0.3312, 0.4628, 0.7419], ["O", 0.5421, 0.183, 0.5966], ["O", 0.6745, 0.9764, 0.6509], ["Al", 0.446, 0.5047, 0.4338], ["Si", 0.2704, 0.534, 0.6442], ["O", 0.8599, 0.8584, 0.1801], ["Si", 0.9353, 0.3476, 0.774], ["O", 0.9327, 0.2177, 0.0767], ["O", 0.8749, 0.1188, 0.884], ["O", 0.9299, 0.2597, 0.6601], ["O", 0.963, 0.4719, 0.7307], ["O", 0.4681, 0.5543, 0.897], ["Si", 0.6969, 0.7005, 0.8184], ["O", 0.2974, 0.1836, 0.0623], ["O", 0.3078, 0.7061, 0.1737], ["Al", 0.6813, 0.4274, 0.754], ["O", 0.6742, 0.2098, 0.9906], ["O", 0.4458, 0.9733, 0.7491], ["Al", 0.0391, 0.153, 0.614], ["Al", 0.7568, 0.2024, 0.8669], ["O", 0.72, 0.3087, 0.1795], ["O", 0.5279, 0.0593, 0.1159], ["Al", 0.7191, 0.862, 0.5575], ["O", 0.1988, 0.6393, 0.7007], ["O", 0.5354, 0.3689, 0.7783], ["Al", 0.5754, 0.0876, 0.9836], ["Al", 0.2025, 0.7872, 0.0965], ["O", 0.2592, 0.0049, 0.8896], ["O", 0.2574, 0.8489, 0.7464], ["O", 0.3487, 0.2182, 0.6991], ["Al", 0.4983, 0.2155, 0.4553], ["O", 0.0657, 0.0764, 0.7296], ["Al", 0.1098, 0.0048, 0.844], ["O", 0.6524, 0.1662, 0.7689], ["Si", 0.2189, 0.5294, 0.2997], ["O", 0.8097, 0.952, 0.4655], ["O", 0.5144, 0.6065, 0.139], ["O", 0.3661, 0.5342, 0.3029], ["O", 0.7684, 0.3691, 0.4068], ["O", 0.9675, 0.3681, 0.4753], ["Al", 0.7516, 0.0783, 0.3857], ["O", 0.1576, 0.2397, 0.5697], ["Al", 0.8751, 0.6821, 0.439], ["O", 0.6472, 0.4435, 0.008], ["O", 0.2541, 0.0408, 0.5899], ["O", 0.0721, 0.7717, 0.1752], ["Al", 0.4915, 0.2116, 0.7455], ["Al", 0.1163, 0.3677, 0.5019], ["Al", 0.9588, 0.9243, 0.5145], ["O", 0.15, 0.472, 0.6021], ["Al", 0.1569, 0.7434, 0.8156], ["O", 0.5991, 0.1413, 0.3675], ["Si", 0.635, 0.3232, 0.0743], ["Al", 0.2284, 0.0549, 0.0387], ["O", 0.4269, 0.8455, 0.9298], ["O", 0.8716, 0.5763, 0.3426], ["O", 0.0113, 0.2927, 0.8754], ["O", 0.9525, 0.371, 0.2386], ["O", 0.2316, 0.9324, 0.1105], ["O", 0.5883, 0.5634, 0.4487], ["O", 0.8195, 0.7663, 0.8351], ["O", 0.0324, 0.877, 0.8388], ["O", 0.104, 0.856, 0.5395], ["O", 0.0297, 0.9744, 0.2775], ["O", 0.9684, 0.7965, 0.3823], ["O", 0.1731, 0.6385, 0.3668], ["O", 0.5169, 0.3679, 0.4439], ["O", 0.1951, 0.7386, 0.9542], ["Al", 0.8927, 0.4373, 0.3564], ["O", 0.0144, 0.6936, 0.7598], ["Si", 0.289, 0.1719, 0.5834], ["Si", 0.4006, 0.2496, 0.0044], ["Si", 0.9773, 0.1797, 0.9552], ["O", 0.8952, 0.8655, 0.646], ["O", 0.36, 0.3574, 0.9293], ["Si", 0.4231, 0.4412, 0.84], ["Si", 0.3528, 0.9139, 0.8345], ["O", 0.328, 0.8166, 0.5033], ["O", 0.0855, 0.0915, 0.9703], ["O", 0.7717, 0.1676, 0.5235], ["O", 0.4991, 0.2957, 0.0941], ["O", 0.6938, 0.9792, 0.2752], ["O", 0.4802, 0.7205, 0.3339], ["O", 0.621, 0.9618, 0.9091], ["O", 0.1705, 0.4723, 0.1835], ["O", 0.9983, 0.6428, 0.5325], ["Al", 0.5866, 0.9254, 0.7619], ["Al", 0.0979, 0.7305, 0.4523], ["O", 0.6323, 0.7027, 0.9459], ["O", 0.5805, 0.8345, 0.4896], ["Si", 0.4205, 0.6542, 0.2252], ["O", 0.3547, 0.5474, 0.5391], ["Al", 0.566, 0.8391, 0.9914], ["O", 0.1057, 0.2093, 0.2894], ["Al", 0.6272, 0.7083, 0.416], ["Al", 0.1047, 0.3486, 0.2456], ["Al", 0.0443, 0.5791, 0.6631], ["Al", 0.548, 0.0351, 0.2599], ["O", 0.3517, 0.2052, 0.4656], ["O", 0.1806, 0.4123, 0.376], ["O", 0.7023, 0.5696, 0.7799], ["O", 0.7174, 0.3919, 0.61], ["O", 0.7556, 0.7162, 0.521], ["Al", 0.0127, 0.1066, 0.3363], ["Si", 0.7263, 0.8528, 0.2186], ["O", 0.004, 0.0728, 0.4905], ["Al", 0.2441, 0.8951, 0.5917], ["Al", 0.835, 0.3063, 0.5373], ["O", 0.443, 0.9658, 0.3316]]}, "structure_after_r2scan": {"lattice_angstrom": [[11.392, -0.038, -0.2], [-0.038, 11.868, 0.027], [-0.2, 0.027, 11.684]], "sites_fractional": [["Al", 0.438, 0.8568, 0.4144], ["Al", 0.5661, 0.5701, 0.0129], ["O", 0.6175, 0.7859, 0.7459], ["Al", 0.6778, 0.4518, 0.4562], ["O", 0.8679, 0.1415, 0.305], ["O", 0.4722, 0.1652, 0.9067], ["O", 0.7263, 0.7441, 0.315], ["Si", 0.9822, 0.8434, 0.2295], ["Si", 0.9287, 0.8036, 0.7813], ["O", 0.7991, 0.3505, 0.8158], ["Al", 0.8645, 0.2523, 0.2017], ["O", 0.6148, 0.8361, 0.1322], ["Al", 0.6768, 0.1187, 0.631], ["O", 0.333, 0.4558, 0.737], ["O", 0.552, 0.1955, 0.5974], ["O", 0.6737, 0.9762, 0.6557], ["Al", 0.4505, 0.5012, 0.4331], ["Si", 0.2735, 0.5308, 0.6401], ["O", 0.8503, 0.8574, 0.1715], ["Si", 0.9415, 0.3579, 0.777], ["O", 0.9442, 0.2234, 0.0817], ["O", 0.8792, 0.1338, 0.8818], ["O", 0.9415, 0.2661, 0.6685], ["O", 0.9665, 0.4818, 0.7358], ["O", 0.4639, 0.5462, 0.9026], ["Si", 0.6887, 0.6963, 0.8241], ["O", 0.299, 0.1793, 0.0587], ["O", 0.3048, 0.7087, 0.169], ["Al", 0.6822, 0.4326, 0.7423], ["O", 0.6793, 0.2167, 0.992], ["O", 0.4462, 0.9781, 0.7468], ["Al", 0.0416, 0.1596, 0.6118], ["Al", 0.7575, 0.2147, 0.8679], ["O", 0.7253, 0.3074, 0.1838], ["O", 0.5401, 0.0669, 0.1208], ["Al", 0.7264, 0.865, 0.5658], ["O", 0.2089, 0.6382, 0.6944], ["O", 0.5407, 0.3665, 0.7804], ["Al", 0.5841, 0.0881, 0.9874], ["Al", 0.2017, 0.7893, 0.0847], ["O", 0.2505, 0.0069, 0.875], ["O", 0.2544, 0.8511, 0.736], ["O", 0.353, 0.2108, 0.6988], ["Al", 0.5117, 0.2273, 0.4532], ["O", 0.0423, 0.0425, 0.6987], ["Al", 0.0916, 0.004, 0.8362], ["O", 0.6531, 0.1596, 0.7749], ["Si", 0.2166, 0.5278, 0.3009], ["O", 0.8211, 0.9537, 0.4782], ["O", 0.5141, 0.6054, 0.1447], ["O", 0.3658, 0.54, 0.3035], ["O", 0.7655, 0.3397, 0.4056], ["O", 0.9688, 0.364, 0.4806], ["Al", 0.7589, 0.0744, 0.3929], ["O", 0.1642, 0.2421, 0.5732], ["Al", 0.8557, 0.6818, 0.4266], ["O", 0.6519, 0.4472, 0.0178], ["O", 0.2546, 0.0425, 0.5799], ["O", 0.066, 0.7753, 0.1513], ["Al", 0.4983, 0.2123, 0.7472], ["Al", 0.1205, 0.3678, 0.5037], ["Al", 0.9642, 0.9491, 0.5587], ["O", 0.1461, 0.475, 0.6], ["Al", 0.1743, 0.7349, 0.8049], ["O", 0.6054, 0.1377, 0.3737], ["Si", 0.6388, 0.3256, 0.077], ["Al", 0.2302, 0.0536, 0.026], ["O", 0.4231, 0.8507, 0.9245], ["O", 0.8089, 0.5433, 0.3941], ["O", 0.0194, 0.3056, 0.8826], ["O", 0.952, 0.3748, 0.2456], ["O", 0.2327, 0.9319, 0.0955], ["O", 0.5854, 0.5729, 0.4512], ["O", 0.8214, 0.7447, 0.8449], ["O", 0.0103, 0.8849, 0.8598], ["O", 0.0909, 0.857, 0.5333], ["O", 0.0298, 0.9612, 0.28], ["O", 0.9637, 0.7627, 0.3493], ["O", 0.1666, 0.6339, 0.3651], ["O", 0.5324, 0.3753, 0.432], ["O", 0.2008, 0.7369, 0.9452], ["Al", 0.8842, 0.4232, 0.3639], ["O", 0.0242, 0.7053, 0.7522], ["Si", 0.2965, 0.1711, 0.5778], ["Si", 0.4025, 0.2455, 0.0013], ["Si", 0.9835, 0.1921, 0.958], ["O", 0.882, 0.8649, 0.6629], ["O", 0.3575, 0.3483, 0.9216], ["Si", 0.4251, 0.4347, 0.84], ["Si", 0.3494, 0.9197, 0.8266], ["O", 0.3191, 0.8199, 0.4936], ["O", 0.0881, 0.0995, 0.957], ["O", 0.7838, 0.1597, 0.5381], ["O", 0.5, 0.2979, 0.0931], ["O", 0.6929, 0.9703, 0.2876], ["O", 0.4793, 0.7302, 0.3313], ["O", 0.6248, 0.9601, 0.9174], ["O", 0.1688, 0.4676, 0.1846], ["O", 0.9906, 0.6428, 0.5241], ["Al", 0.5887, 0.9277, 0.7679], ["Al", 0.0877, 0.7306, 0.4435], ["O", 0.6271, 0.7008, 0.9518], ["O", 0.5789, 0.8429, 0.4905], ["Si", 0.4191, 0.6574, 0.2255], ["O", 0.3568, 0.54, 0.5358], ["Al", 0.5633, 0.8374, 0.9934], ["O", 0.104, 0.2051, 0.2852], ["Al", 0.6212, 0.7158, 0.4232], ["Al", 0.1068, 0.3443, 0.2474], ["Al", 0.0413, 0.5851, 0.6569], ["Al", 0.5486, 0.0365, 0.2647], ["O", 0.3602, 0.2119, 0.4646], ["O", 0.1848, 0.4098, 0.3782], ["O", 0.6856, 0.5704, 0.7784], ["O", 0.7281, 0.404, 0.6024], ["O", 0.7535, 0.7231, 0.5264], ["Al", 0.0191, 0.0949, 0.3336], ["Si", 0.7213, 0.8498, 0.2242], ["O", 0.0102, 0.0815, 0.4876], ["Al", 0.238, 0.8987, 0.5812], ["Al", 0.8335, 0.3019, 0.5424], ["O", 0.4356, 0.9707, 0.3275]]}, "run_times": ["r²SCAN and HSE06 on the channel's crystal in our DFT code (8 atoms): 44 s on 16 vCPUs (Intel Xeon).", "melt and quench of the insulator on the channel with PET-MAD, 10 runs (255 atoms): 656 to 3,814 s each on 16 vCPUs (AMD EPYC, Intel Xeon).", "r²SCAN relaxation of the stack in our DFT code, 10 runs (255 atoms): 214 to 877 s each on 16 vCPUs (AMD EPYC, Intel Xeon).", "melt, quench and vibrations of the glass with PET-MAD, on its energy's gradient, 6 runs (122 atoms): 3,114 to 6,176 s each on 4 vCPUs (AMD EPYC, Intel Xeon).", "r²SCAN relaxation of the glass in our DFT code, 6 runs (122 atoms): 150 to 490 s each on 16 vCPUs (AMD EPYC, Intel Xeon).", "levels of the glass in our DFT code, once with HSE06 and twice with dielectric-dependent PBE0, 6 runs (122 atoms): 171 to 415 s each on 16 vCPUs (AMD EPYC, Intel Xeon)."]}